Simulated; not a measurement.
{"formula": "AgAl(SO4)2", "space_group": "C2/m", "property": "Seebeck coefficient against doping and temperature", "of": {"carriers": "electrons"}, "method": {"name": "Boltzmann equation at a constant relaxation time, on r²SCAN's bands with spin–orbit coupling", "program": "The DFT code and BoltzTraP2 26.3.1", "known_error": "In our only tests with gaps over 1 eV in r²SCAN, on three oxides and TiCoSb, whose gaps reach 2.2 eV, it fell short of all 14 measured coefficients, typically by a third."}, "notes": ["BoltzTraP2 interpolated the bands from 193 k-points that symmetry leaves distinct, and misses further points near the edges by about 1 meV.", "Each mass is that of one parabolic band with as many electrons and the same conductivity or Seebeck coefficient.", "The values without an axis are for grains of all orientations side by side. In so low a symmetry the axes are the conductivity's principal ones, which are found anew at each doping and temperature.", "While one sign of carrier conducts, the coefficient depends on how the relaxation time changes with energy, and not on its length. The second set of values has scattering in proportion to the density of states, which in doped crystals missed measurements by more, nearly always falling short, and sometimes had the wrong sign.", "The highest power factor is sought among the dopings of 10¹⁷ to 10²¹ per cm³ that give the coefficient the carriers' own sign, and leave the Fermi level within 0.5 eV of the gap.", "Doping only moves the Fermi level in the static crystal's bands, which is crude at 10²¹ per cm³. Phonon drag and polarons are left out, and whether the crystal can be so doped or so heated isn't calculated.", "The remaining notes are on the crystal's structure and ground state.", "r²SCAN puts Cu's and Ag's filled d levels too high, so such a compound's gap is typically 0.8 to 1.5 eV too narrow, and can close."], "structure": {"cell": {"a": 7.917, "b": 5.048, "c": 7.249, "beta": 88.93}, "sites": [["Ag", "2a", 0, 0, 0], ["Al", "2c", 0, 0, 0.5], ["S", "4i", 0.3564, 0, 0.29], ["O", "4i", 0.2275, 0, 0.4394], ["O", "4i", 0.2888, 0, 0.1065], ["O", "8j", 0.0347, 0.2613, 0.6851]], "relaxed_in": "r²SCAN", "starting_structure": "a calculated one, made by putting other elements into a structure from the Materials Project or the Crystallography Open Database and relaxing it with the learned potential PET-OMat"}, "values": {"net_doping_per_cm3": [1e+18, 1e+19, 1e+20, 1e+21], "seebeck_coefficient_microvolt_per_K": {"300 K": [-431, -238, -83, -19], "600 K": [-522, -326, -146, -37], "900 K": [-576, -378, -190, -55]}, "seebeck_coefficient_with_scattering_by_density_of_states_microvolt_per_K": {"300 K": [-380, -192, -53, 1], "600 K": [-470, -275, -103, -2], "900 K": [-521, -324, -140, -9]}, "seebeck_coefficient_by_axis_microvolt_per_K": {"best conducting": {"300 K": [-430, -238, -83, -23], "600 K": [-521, -324, -148, -46], "900 K": [-579, -382, -195, -68]}, "second": {"300 K": [-432, -239, -84, -18], "600 K": [-523, -327, -144, -37], "900 K": [-573, -375, -187, -56]}, "third": {"300 K": [-431, -238, -83, -14], "600 K": [-522, -325, -145, -25], "900 K": [-575, -377, -189, -34]}}, "conductivity_over_relaxation_time_1e18_per_ohm_m_s": {"300 K": [0.045, 0.44, 4.2, 31], "600 K": [0.043, 0.42, 4.1, 30], "900 K": [0.04, 0.4, 3.9, 29]}, "conductivity_over_relaxation_time_by_axis_1e18_per_ohm_m_s": {"best conducting": {"300 K": [0.047, 0.46, 4.4, 35], "600 K": [0.044, 0.44, 4.3, 34], "900 K": [0.042, 0.42, 4.1, 34]}, "second": {"300 K": [0.046, 0.46, 4.4, 30], "600 K": [0.044, 0.44, 4.2, 30], "900 K": [0.042, 0.41, 4.0, 28]}, "third": {"300 K": [0.041, 0.41, 3.9, 27], "600 K": [0.039, 0.39, 3.7, 25], "900 K": [0.037, 0.37, 3.6, 24]}}, "fermi_level_above_the_conduction_band_bottom_eV": {"300 K": [-0.06, 0.0, 0.12, 0.49], "600 K": [-0.19, -0.06, 0.1, 0.48], "900 K": [-0.33, -0.15, 0.07, 0.47]}, "conductivity_mass_in_electron_masses": {"300 K": [0.63, 0.64, 0.67, 0.92], "600 K": [0.66, 0.67, 0.69, 0.94], "900 K": [0.7, 0.7, 0.73, 0.98]}, "seebeck_mass_in_electron_masses": {"300 K": [0.62, 0.62, 0.63, 0.63], "600 K": [0.62, 0.62, 0.63, 0.62], "900 K": [0.63, 0.63, 0.64, 0.62]}, "highest_power_factor_over_relaxation_time_1e10_W_per_m_K2_s": {"300 K": 3.2, "600 K": 8.7, "900 K": 15}, "doping_at_that_power_factor_per_cm3": {"300 K": 4e+19, "600 K": 1e+20, "900 K": 2e+20}, "seebeck_coefficient_at_that_power_factor_microvolt_per_K": {"300 K": -131, "600 K": -136, "900 K": -144}, "gap_of_these_bands_eV": 4.05}, "ground_state": {"method": "r²SCAN", "program": "dft", "energy_above_hull_meV_per_atom": 5, "magnetic_order": "none"}, "notes_on_the_results": {"notes": ["The bands have a gap of 4.05 eV, against a gap of 4.11 eV without spin–orbit coupling.", "Within 0.3 eV of their bottom, the conduction bands have minima at Γ (one valley)."]}, "run_times": {"this_property": ["r²SCAN+SOC single point with band energies, 3 runs (12 atoms, 60 k-points): from 10 s (bands at 26 k-points) to 15 s (bands at 125 k-points) on 16 vCPUs (AMD EPYC), summing to 36 s.", "BoltzTraP2, band interpolation and Boltzmann transport (12 atoms, 6 bands, 193 irreducible k-points): 5 s on 4 vCPUs (AMD EPYC).", "BoltzTraP2, band interpolation and search for valleys (12 atoms, 6 bands, 193 irreducible k-points): 4 s on 4 vCPUs (AMD EPYC).", "Together these used 10 vCPU-minutes."]}}